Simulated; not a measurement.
{"formula": "Be4B", "space_group": "P4/nmm", "property": "relaxed structure and ground state", "method": {"name": "B3LYP", "program": "dft", "in_general": "The crystal is relaxed with density functional theory in a plane-wave PAW code, using B3LYP, a hybrid functional that was fitted to molecules, with a fifth of exact exchange, with spin. DFT starts from a learned potential's guess (PET-MAD or PET-OMat) where that lies near the starting structure, and from the starting structure too where the guess goes far. A few collinear magnetic orders are tried wherever a moment survives, and the relaxation keeps the starting symmetry unless such an order lowers it. All this is at 0 K, for perfectly ordered crystals, without zero-point energy, spin–orbit coupling, a Hubbard U or long-range dispersion forces. Here r²SCAN relaxes each crystal first and searches its magnetic orders. B3LYP then relaxes it again on a coarser k-mesh, and its energy is corrected to the usual mesh by the change that r²SCAN shows between the two. In HSE06, where we tested it, that leaves an error of about 2 meV per atom in an insulator, and up to 20 in a metal. Where both functionals give a crystal no moments and a gap of over 0.15 eV, and r²SCAN shows that the coarser mesh displaces its structure, that is corrected in the same way."}, "notes": ["B3LYP began from r²SCAN's result, and ran on a coarser k-mesh. Its energy is corrected to the usual mesh by the change that r²SCAN shows between the two, which in a metal leaves it uncertain by 5 to 20 meV per atom."], "structure": {"origin_choice": 2, "cell": {"a": 3.342, "c": 6.998}, "sites": [["Be", "2a", 0.75, 0.25, 0], ["Be", "2c", 0.25, 0.25, 0.4777], ["Be", "4f", 0.75, 0.25, 0.3035], ["B", "2c", 0.25, 0.25, 0.1704]], "relaxed_in": "B3LYP", "starting_structure": "a measured one from the Crystallography Open Database", "before_relaxation": {"space_group": "P4/nmm", "origin_choice": 2, "cell": {"a": 3.369, "c": 7.05}, "sites": [["Be", "2a", 0.75, 0.25, 0], ["Be", "2c", 0.25, 0.25, 0.481], ["Be", "4f", 0.75, 0.25, 0.304], ["B", "2c", 0.25, 0.25, 0.169]]}}, "values": {"volume_Å3_per_atom": 7.82, "density_g_per_cm3": 1.99, "formation_energy_eV_per_atom": -0.058, "band_gap_eV": 0.0, "magnetic_order": "none"}, "measured": ["Measured at an unlisted temperature: a = 3.369 Å and c = 7.050 Å (Becher and Schäfer, Zeitschrift für anorganische und allgemeine Chemie, 1962; COD 1511458). The relaxed volume is 2.3% smaller. In the measured cell, the relaxed fractional coordinates put every atom within 0.03 Å of its measured place."], "notes_on_the_results": {"notes": ["Relaxed Be₄B: space group P4/nmm, 10 atoms in the primitive cell, 7.82 Å³ per atom, 1.99 g/cm³", "Neighbours: Be1 has 4 B at 2.05 Å and 6 Be (2 at 2.12 and 4 at 2.36 Å) [BeB₄ tetrahedron]. Be2 has 12 Be (4 at 2.07, 4 at 2.27 and 4 at 2.38 Å) and 1 B at 2.15 Å. Be3 has 2 B at 1.91 Å and 9 Be at 2.07 to 2.36 Å. B has 9 Be (4 at 1.91, 4 at 2.05 and 1 at 2.15 Å).", "Formation energy: −0.058 eV per atom, from hcp Be (space group P6_3/mmc) and α-rhombohedral B (space group R-3m).", "Magnetism: no moments.", "r²SCAN had relaxed the crystal to 7.85 Å³ per atom.", "Band gap (B3LYP): none, so it is a metal."]}, "run_times": {"this_calculation": ["r²SCAN single point, 6 runs (10 atoms): from 4 s (144 k-points) to 22 s (128 k-points, spin-polarised) on 4 vCPUs (Intel Xeon), summing to 63 s.", "r²SCAN relaxation (10 atoms, 486 k-points, 5 steps): 5 s on 4 vCPUs (Intel Xeon).", "r²SCAN relaxation (10 atoms, 1,152 k-points, 6 steps): 12 s on 16 vCPUs (Intel Xeon).", "B3LYP relaxation (10 atoms, 144 k-points, 5 steps): 56 s on 16 vCPUs (Intel Xeon).", "Together these used 23 vCPU-minutes."]}}